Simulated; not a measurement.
{"formula": "VSb3Se8", "space_group": "R-3m", "property": "magnetic ground state among collinear orders", "method": {"name": "r²SCAN+rVV10", "program": "dft", "known_error": "On metals of V to Ni other than oxides and halides in our tests, it told rightly whether a magnet has a net moment or is an antiferromagnet in 82 of 96, made strong magnets' net moments 14% too large on average, and gave moments to 13 of 22 that have no magnetic order. Its competing phases and elements may have used one too. Put on one zero, their energies agreed within 0.13 meV per atom in nine of ten, but about one magnetic run in fifty ended in another state."}, "notes": ["The moments are spins alone, and a site's is that within a sphere whose radius is about 0.4 of its atom's shortest bond.", "A label such as Se1 counts that element's sites, in the structure's order.", "The values with spin–orbit coupling rest on a further run, with no atom moved and the spins started along c. All the others leave it out.", "Moments that are too large can reverse the polarisation's sign, as they do in iron.", "In our tests, without rVV10, r²SCAN made most magnetic metals' net moments too large, a few by over half. A weak moment can be several times too large, and even a large one may not be real.", "Without a U, r²SCAN+rVV10 can turn an insulating sulfide or selenide with moments into a metal, as r²SCAN did GaV₄S₈ in our tests, though most such metals had no gap in HSE06 either."], "caution": "Some of these results are doubtful; see the notes after them.", "structure": {"cell": {"a": 7.594, "c": 18.544}, "sites": [["V", "3a", 0, 0, 0], ["Sb", "9e", 0.5, 0, 0], ["Se", "6c", 0, 0, 0.2431], ["Se", "18h", 0.1565, 0.8435, 0.0812]], "relaxed_in": "r²SCAN+rVV10", "starting_structure": "a calculated one from the Alexandria database"}, "values": {"magnetic_order": "ferromagnetic", "kind_of_order_is_decided_in_this_method": true, "net_moment_μB_per_formula_unit": 1.91, "magnetisation_T": 0.072, "site_moments_μB": {"V": 1.73, "Se1": 0.07, "Se2": -0.05}, "spin_polarisation_at_fermi_level_percent": -16, "with_spin_orbit": {"sizes_of_spin_moments_μB": {"V": 1.75}, "net_spin_moment_μB_per_formula_unit": 1.93}, "without_it_on_the_same_k_points": {"sizes_of_spin_moments_μB": {"V": 1.74}, "net_spin_moment_μB_per_formula_unit": 1.93}, "list_of_orders": [{"order": "spins opposed in 2/3 of the V–V pairs at 7.58 Å", "energy_meV_per_magnetic_atom": -0.7}, {"order": "parallel spins", "energy_meV_per_magnetic_atom": 0}, {"order": "spins opposed in 1/3 of the V–V pairs at 7.58 Å", "energy_meV_per_magnetic_atom": 3.2}, {"order": "spins opposed in all of the V–V pairs at 7.58 Å", "energy_meV_per_magnetic_atom": 4.2}]}, "ground_state": {"method": "r²SCAN+rVV10", "program": "dft", "energy_above_hull_meV_per_atom": 8}, "notes_on_the_results": {"notes": ["By their coarse meshes of k-points, the list's energies can be several meV off.", "The polarisation is averaged over about 0.1 eV, and is negative since it favours the minority spin.", "This is the lowest state found from 11 collinear starts. The list's distances and energies, per V, are from rougher runs with fewer k-points, on the structure relaxed from parallel spins. With the two compared states relaxed and with the full k-points, the best other state lies 5.6 meV per V higher. The list leaves out the state without moments, which lies at +442.", "The majority spin has a gap of 0.34 eV, with the Fermi level within 0.05 eV of its lower edge."]}}